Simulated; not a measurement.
{"formula": "CH5B9Br5Cs", "space_group": "P4/nmm", "property": "band gap", "method": {"name": "HSE06, without phonons or spin–orbit coupling, but for the values that name the coupling", "program": "dft", "known_error": "In our tests on ten ionic halides to which it gave 4 to 6 eV, HSE06 was 1.1 to 2.6 eV narrower than the measured band gap."}, "structure": {"origin_choice": 2, "cell": {"a": 8.376, "c": 10.393}, "sites": [["Cs", "2a", 0.75, 0.25, 0], ["B", "2c", 0.25, 0.25, 0.1943], ["B", "8i", 0.25, 0.0943, 0.4428], ["B", "8j", 0.1407, 0.1407, 0.2979], ["C", "2c", 0.25, 0.25, 0.5313], ["H", "2c", 0.25, 0.25, 0.6348], ["H", "8i", 0.25, 0.5356, 0.4875], ["Br", "2c", 0.25, 0.25, 0.0078], ["Br", "8j", 0.0134, 0.0134, 0.773]], "relaxed_in": "r²SCAN+rVV10", "starting_structure": "a measured one from the Crystallography Open Database"}, "values": {"band_gap_eV": 4.51, "gap_type": "indirect", "valence_top_at": "M", "conduction_bottom_at": "Z", "least_direct_gap_eV": 4.64, "least_direct_gap_at": "Γ", "band_gap_with_spin_orbit_eV": 4.5}, "ground_state": {"method": "r²SCAN+rVV10", "program": "dft", "energy_above_hull_meV_per_atom": 52, "band_gap_eV": 3.76, "magnetic_order": "none"}, "notes_on_the_results": {"notes": ["The gap with spin–orbit coupling is HSE06's, less the 0.01 eV that the coupling takes from the gap in r²SCAN on this structure."]}, "run_times": {"this_property": ["HSE06 single point with band energies (42 atoms, 8 k-points, bands at 3 k-points): 36 s on 16 vCPUs (AMD EPYC).", "r²SCAN single point (42 atoms, 3×3×3 k-mesh): 16 s on 4 vCPUs (AMD EPYC).", "r²SCAN single point (42 atoms, 64 k-points): 14 s on 16 vCPUs (AMD EPYC).", "r²SCAN single point with band energies, 2 runs (42 atoms, 3×3×3 k-mesh): 11 s (bands at 11 k-points) and 14 s (bands at 26 k-points) on 16 vCPUs (AMD EPYC).", "r²SCAN+SOC single point with band energies (42 atoms, 3×3×3 k-mesh, with a search for the band edges over many further k-points): 23 s on 16 vCPUs (AMD EPYC).", "Together these used 27 vCPU-minutes.", "Of these, the runs added for a study of the band edges with spin–orbit coupling (methods run: r²SCAN, r²SCAN+SOC) used 18 vCPU-minutes.", "A calculation may also rest on runs that weren't added for it."]}}